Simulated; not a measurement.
{"formula": "Ag2SnSiS4", "space_group": "Pmn2_1", "property": "effective masses", "method": {"name": "r²SCAN without spin–orbit coupling or phonons, as the bare bands' conductivity masses, averaged over each edge's carriers at 300 K", "program": "The DFT code and BoltzTraP2 26.3.1", "known_error": "In our tests against HSE06 with spin–orbit coupling, r²SCAN's mean masses were 8% off for the electrons of 12 semiconductors and 13% off for the holes of nine, which were mostly too light."}, "notes": ["A carrier's mass is the harmonic mean over directions.", "The distance to the next band is the least at one k-point, among the states within 0.1 eV of the edge.", "Spin–orbit coupling on its heavy atoms can change the masses markedly.", "Coordinates of k are in the reciprocal axes of the conventional cell.", "The remaining notes are on the crystal's structure and ground state.", "r²SCAN puts Cu's and Ag's filled d levels too high, so such a compound's gap is typically 0.6 to 1.1 eV too narrow, and can close."], "caution": "Some of these results are doubtful; see the notes after them.", "structure": {"cell": {"a": 9.064, "b": 6.502, "c": 6.184}, "sites": [["Ag", "4b", 0.2521, 0.2034, 0], ["Sn", "2a", 0, 0.2665, 0.4628], ["Si", "2a", 0, 0.6645, 1.0016], ["S", "2a", 0, 0.3521, 0.8879], ["S", "2a", 0, 0.6562, 0.3525], ["S", "4b", 0.1954, 0.8149, 0.9045]], "relaxed_in": "r²SCAN", "starting_structure": "a calculated one from the Alexandria database"}, "values": {"electron_mass_mₑ": 0.67, "electron_masses_by_direction_mₑ": {"along c": 0.47, "along a": 0.72, "along b": 0.98}, "electron_density_of_states_mass_mₑ": 1.5, "effective_density_of_conduction_states_at_300_K_per_cm3": 4.8e+19, "conduction_bottom_at": "zone-boundary point k = (0, 0.5, 0)", "distance_to_the_next_conduction_band_eV": 0.11, "hole_mass_mₑ": 0.64, "hole_masses_by_direction_mₑ": {"along a": 0.29, "along b": 0.92, "along c": 8.3}, "hole_density_of_states_mass_mₑ": 2.0, "effective_density_of_valence_states_at_300_K_per_cm3": 7.1e+19, "valence_top_at": "near k = (0.46, 0.5, 0)", "distance_to_the_next_valence_band_eV": 0.0}, "ground_state": {"method": "r²SCAN", "program": "dft", "energy_above_hull_meV_per_atom": 11, "magnetic_order": "none"}, "notes_on_the_results": {"notes": ["HSE06 puts the conduction bottom near k = (0, 0.47, 0.39), so the electrons' masses may differ from these."]}, "run_times": {"this_property": ["r²SCAN single point with band energies, 6 runs (16 atoms, 24 k-points): from 12 s (bands at 36 k-points) to 57 s (bands at 250 k-points) on 16 vCPUs (AMD EPYC), summing to 4.1 min.", "r²SCAN single point with band energies (16 atoms, 24 k-points, bands at 1 k-point): 17 s on 4 vCPUs (AMD EPYC).", "BoltzTraP2, band interpolation and Boltzmann transport (16 atoms, 6 bands, 697 irreducible k-points): 12 s on 4 vCPUs (Intel Xeon).", "Together these used 67 vCPU-minutes."]}}